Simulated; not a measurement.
{"formula": "La2Pd2Cu", "space_group": "C2/m", "property": "optical response and colour of a metal", "method": {"name": "r²SCAN", "program": "dft", "known_error": "In our tests on 21 metals, its reflectance near 633 nm missed the measured one by 4 percentage points in the median, but by 19 to 28 in copper, TiN and AuAl₂, and in an earlier test by 38 in VN."}, "notes": ["The spectrum is that of independent particles, without local fields or spin–orbit coupling. The free electrons' damping isn't calculated, but taken as 0.1 eV. The transitions between bands are smeared by 0.1 eV, and their lifetimes, which would smooth peaks and dips, are left out.", "A reflectance is a flat surface's at normal incidence, and the colour is that of its mirror reflection in daylight. They and ε are means over polarisations. The film is free-standing and has that mean ε, and the sunlight is AM1.5G. The sphere is far smaller than the wavelength, and a value for a range is a mean over photon energy. The dip is the lowest clear local minimum from 390 to 750 nm, and its place is only rough.", "r²SCAN puts the filled d bands of Cu too high, so any transitions from them begin too low, in a true metal by some tenths of an eV. r²SCAN misplaces the f levels of La, so the transitions from or to them are unreliable.", "The lowest plasmon is taken as the first energy at which ε₁ rises through zero with an ε₂ under 2, or under 5 if that zero is sharp. The strongest peak of energy loss can lie far higher. Over 8 eV ε₁ often grazes zero, so the plasmon can be many eV wide, and another zero could have counted. Its energy hasn't been tested against measurement."], "values": {"unscreened_plasma_energy_of_free_electrons_eV": 2.99, "least_unscreened_plasma_energy_over_polarisations_eV": 2.29, "polarisation_of_plasmon_and_onset": "in the direction in which the crystal conducts best", "lowest_plasmon_eV": 10.1, "interband_onset_eV": null, "reflectance_percent": {"450 nm": 45, "550 nm": 46, "633 nm": 50, "650 nm": 52}, "permittivity_at_633_nm": {"ε1": -1.9, "ε2": 13}, "dip_in_reflectance": {"wavelength_nm": 490, "reflectance_percent": 42}, "interband_ε2": {"0.5 eV": 73, "0.75 eV": 45, "1 eV": 32, "1.25 eV": 27, "1.5 eV": 22, "2 eV": 13, "3 eV": 12, "5 eV": 6.7}, "plasmonic_quality_−ε1/ε2_at_633_nm": 0.15, "colour_CIELAB": {"L*": 74, "a*": 3, "b*": 2, "C*": 4}, "sunlight_absorbed_by_an_opaque_piece_percent": 43, "daylight_through_a_10_nm_film_percent": 34, "width_of_hyperbolic_range_eV": 0.0, "absorption_of_a_small_sphere_in_water_um2_per_um3": {"400 to 700 nm": 19, "700 to 1350 nm": 6.1}, "mean_interband_ε2_from_800_to_2500_nm": 37}, "structure": {"cell": {"a": 11.031, "b": 4.255, "c": 11.412, "beta": 119.48}, "sites": [["La", "4i", 0.0455, 0, 0.3569], ["La", "4i", 0.1898, 0, 0.1059], ["Pd", "4i", 0.3603, 0, 0.4166], ["Pd", "4i", 0.4714, 0, 0.1144], ["Cu", "4i", 0.2751, 0, 0.6809]], "relaxed_in": "r²SCAN", "starting_structure": "a calculated one from the Alexandria database"}, "ground_state": {"method": "r²SCAN", "program": "dft", "energy_above_hull_meV_per_atom": 38, "magnetic_order": "none"}, "notes_on_the_results": {"notes": ["The free electrons' plasma energy is 2.99 eV (3.3 at 58° from a, 3.3 along b and 2.3 at 29° from c). The plasmon is given for light polarised in the direction in which the crystal conducts best. That polarisation's ε₁ first rises through zero at 2.15 eV, but with an ε₂ of 11 that is too damped to count as a plasmon. The lowest zero that is sharp, or has little loss, is the plasmon at 10.10 eV.", "For light polarised in the direction in which the crystal conducts best, the ε₂ of the transitions between bands is already over 1 at 0.3 eV, the lowest energy that is looked at, so no onset is given. A clear window, in which it stays under 1 just above the plasmon, is looked for only where the plasmon lies under 5 eV.", "The absorption of a small sphere of it in water has no strong, clear peak between 0.5 and 5 eV, but rises to 79 μm² per μm³ by 5 eV. The sphere's plasmon needs ε₁ near −3.5 and a small ε₂.", "From 0.95 eV to 1.46 eV, ε₁ is negative for one polarisation and positive for another, and that is the widest of several such stretches. But to count as hyperbolic it has to be larger in size than ε₂ in both, and no such range is 0.05 eV wide. Within that stretch it comes nearest at 1.24 eV, where ε is −12 + 27i at 49° from a and 4.0 + 28i at 20° from c."]}, "run_times": {"this_property": ["r²SCAN single point with independent-particle optics (10 atoms, 288 k-points, 144-point k-mesh for the optics, 213 bands, k·p interpolation between the k-points): 78 s on 16 vCPUs (AMD EPYC)."]}}